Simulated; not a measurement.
{"formula": "Sr2Pt5Ge3", "space_group": "Ibam", "property": "orbital make-up of the electronic states", "method": {"name": "r²SCAN, with Löwdin's projections of the states", "program": "our DFT code", "known_error": "In our tests on 61 crystals, our DFT code and VASP agreed within 0.05 eV on a centre and 1 point on a share nine times in ten, but another choice of orbitals often changes a share by 10 to 60% of itself, and typically moves a centre by 0.1 eV, or by 0.3 for an early metal's d and 0.7 for a metal's p."}, "notes": ["Our DFT code projects the states on free atoms' orbitals, made orthogonal by Löwdin's method, and our own script averages over energy, so counts and shares are approximate.", "A shell's centre is the mean energy of the middle 80% of its filled states, over all its element's atoms, and its marks are the means around their 10% and 90% points. Its count includes its share of the bonds, so a formally empty shell has one too.", "Energies are from the Fermi level, and states are counted down to −12 eV, or −17 for Ge 4s and Ge 4p. A shell may have gaps between its marks, so its centre is a mean and needn't be a level. Weight in a distant band can pull a mark far out, and the centre too.", "Densities of states are of both spins, and are converged to about 5%, except beside narrow peaks and in dips. Those at the Fermi level are averaged over about 0.1 eV, so beside a steep edge they take in its tail.", "The rest of the states lies in shells that aren't named, such as most elements' outer s, or in no orbital, as between the atoms. Most metals' empty p shells aren't projected on, so their neighbours' counts and shares take in part of that weight.", "The empty d shell of Sr is projected on for the shares, and not for the counts.", "The d shell of Sr is wide enough to take in part of the neighbours' states, so its weight at the Fermi level can be too high.", "These states are calculated without spin–orbit coupling, which would split Pt 5d."], "values": {"filled_shells": {"Pt 5d": {"electrons_per_atom": 9.1, "centre_eV": -3.47, "lower_mark_eV": -5.3, "upper_mark_eV": -1.6}, "Ge 4s": {"electrons_per_atom": 1.5, "centre_eV": -9.21, "lower_mark_eV": -10.7, "upper_mark_eV": -2.2}, "Ge 4p": {"electrons_per_atom": 2.9, "centre_eV": -3.98, "lower_mark_eV": -6.2, "upper_mark_eV": -0.6}}, "states_at_the_fermi_level_per_eV_per_atom": 0.39, "mean_states_per_eV_per_atom_in_ranges_from_the_fermi_level": {"−1.5 to 0 eV": 0.47, "−0.3 to 0 eV": 0.43, "0 to 0.3 eV": 0.45, "0 to 1.5 eV": 0.43}, "shares_at_the_fermi_level_percent": {"Pt 5d": 36, "Ge 4p": 31, "Sr 4d": 15, "Ge 4s": 5, "the rest": 13}, "states_at_the_fermi_level_per_eV_per_atom_of_its_element": {"Sr 4d": 0.3, "Pt 5d": 0.28, "Ge 4s": 0.071, "Ge 4p": 0.4}}, "structure": {"cell": {"a": 9.605, "b": 12.602, "c": 6.576}, "sites": [["Sr", "8j", 0.2444, 0.3671, 0], ["Pt", "4a", 0, 0, 0.25], ["Pt", "8g", 0, 0.2255, 0.25], ["Pt", "8j", 0.1154, 0.6168, 0], ["Ge", "4b", 0.5, 0, 0.25], ["Ge", "8j", 0.129, 0.1176, 0]], "relaxed_in": "r²SCAN", "starting_structure": "a calculated one from the Alexandria database"}, "ground_state": {"method": "r²SCAN", "program": "our DFT code", "energy_above_hull_meV_per_atom": 16, "magnetic_order": "none"}, "notes_on_the_results": {"notes": ["Within 1.5 eV of the Fermi level the density of states, per eV and atom and averaged over about 0.1 eV, is highest (0.73) at the lower end of that range. Within 1.5 eV of the Fermi level it is lowest (0.35) at −0.90 eV."]}, "run_times": {"this_property": ["Our DFT code, r²SCAN single point with density of states, 2 runs (20 atoms, 7×7×7 k-mesh, 12×12×12 k-mesh for the density of states): 1.9 to 3.0 min each on 16 vCPUs.", "Of these, the runs added for the analysis of the shells (methods run: r²SCAN) used 48 vCPU-minutes.", "Of these, the runs added for the analysis of the Fermi level (methods run: r²SCAN) used 31 vCPU-minutes.", "A calculation may also rest on runs that weren't added for it."]}}